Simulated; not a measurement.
{"film": "amorphous In–Ga–Zn oxide (In:Ga:Zn = 1:1:2)", "defect": "an oxygen vacancy", "method": "Plane-wave PAW DFT in VASP 6.6.1, with the potentials In_d, Ga_d_GW, Zn, O and H, at 450 eV, in a periodic amorphous cell of about 72 metal atoms, made self-consistent at the one k-point (¼, ¼, ¼). Each run begins with a rough one in PBEsol, which in a charged cell gives a BRMIX warning, as it starts from neutral atoms. Every run is a single point at a structure that r²SCAN relaxed in our DFT code, in a cell that a learned potential had quenched. A defect's structure is a minimum from a search about one site. It needn't be the lowest there, nor its charge the stable one. The cell has one defect for about 100 O, and a uniform background cancels any charge. Its O are matched to the perfect film's by the least movement, which also names any vacant site, and a distance from the defect is from the nearest of that site and its H. r²SCAN and LAK are meta-GGAs, and HSE06 is a screened hybrid. A quadrupole coupling, as NMR sees it, is C_Q = eQV_zz/h, where V_zz is the largest principal value in size of the electric field gradient at the nucleus, with the atoms at rest and no spin. η is that tensor's asymmetry, from 0 to 1, and near 1 the sign of C_Q means little. Q is 2.85783 for ²H, −25.58 for ¹⁷O, 772 for ¹¹⁵In, 107 for ⁷¹Ga and 122 for ⁶⁷Zn, in mb (Pyykkö, Mol. Phys. 116, 1328, 2018), the last good to 8%. The cores are frozen, so their polarisation is left out. The atoms described are any H, any hydroxyl's O, the nearest metal to any H on metal and, where electrons are trapped, the nearby metal or pair of metals whose spheres gain most s electrons in r²SCAN. Beside an H, those must also match the metals that hold the electrons in our DFT code. If that leaves no O or no metal, the most changed one is added, which is that within 4 Å whose 1s level the defect moves most, up or down. In, Ga and Zn count as bonded to O within 2.65, 2.35 and 2.5 Å, and to H within 2.45, 2.2 and 2.25, and H to O within 1.3.", "film's_making": "The film is modelled by 8 cubic, periodic and stoichiometric cells of 162 atoms, with no surface and no hydrogen of their own. A learned potential cooled each from a melt, at 30 K/ps from 1,900 to 700 K, at no pressure. Most compositions were cooled more slowly, but those like this one then tend to crystallise. r²SCAN relaxed the cells to zero pressure, though a cube keeps a shear stress of about 1 GPa, and aged them: it put a vacancy (neutral, and +2) or a proton at each O, or a hydride beside each metal atom, relaxed, undid that and relaxed again, and kept any form that was over 0.04 eV lower with no O–O or metal–metal bond. A wider search can still find lower ones. A sputtered or ALD film isn't made so, and its structure may differ.", "known_errors": "Against PySCF's r²SCAN with all electrons in 11 small molecules, the gradients at In, Ga and Zn were on average 10 to 12% too small with the usual potentials, and 2 to 4% with semicore ones, which free the next s and p shells. With either they were about 4% too small at O, and 3% too large at H. In four cells of amorphous InGaZnO₄, semicore potentials raised In's by 10%, Ga's by 9% and Zn's by 4%. No value here is corrected for that. In five defects' cells with the usual potentials, a cutoff of 600 eV or four k-points moved an element's in r²SCAN by under 1% on average. No larger cell was tried, and no second code has repeated a film.", "lab_check": "Against seven measured couplings of Zn, Ga and O in crystalline oxides and hydroxides, r²SCAN's median miss was 20%, which misses our bar of 15%, LAK's 20% and HSE06's 18%. r²SCAN's were 20 to 26% too small at three Ga, 43% at the one Zn, and up to 17% too large at three O. With semicore potentials, which we tried afterwards, its median miss was 18%. We found none at In or H, or in a film.", "series": "Quadrupole couplings: oxygen vacancies in amorphous In–Ga–Zn oxide (In:Ga:Zn = 1:1:2)", "cell": {"name": "cell 1, site 81", "atoms_with_no_defect": "In18 Ga18 Zn36 O90", "side_Å": 12.81, "film's_density_g/cm³": 5.67}, "charge": "0", "metals_about_the_vacant_site_in_the_perfect_film": "GaZn2", "atoms_within_4_Å_of_the_defect_or_described_below,_by_their_numbers_in_this_cell,_xyz_in_Å": "the vacant site: 0.00 0.00 0.00; Ga 21: 0.96 -0.88 0.83; Zn 62: 0.71 0.30 -1.40; Zn 53: -1.56 -0.44 -0.34; O 92: 0.36 -0.23 2.47; O 116: -0.09 2.42 -1.26; O 118: 2.78 -0.28 0.62; O 117: 1.72 -1.92 -1.59; O 132: -2.60 -0.12 1.58; O 98: -2.04 -2.33 -0.08; O 90: 0.90 -2.75 1.20; Zn 61: -0.14 3.12 0.54; O 147: 0.15 -0.13 -3.17; Ga 23: -1.38 -0.58 2.89; O 157: 2.51 1.19 -1.81; O 129: -2.74 -0.02 -1.88; O 102: -0.46 2.69 2.37; Zn 37: 1.80 2.93 -1.50; In 14: 0.10 -2.19 -3.13", "about_this_form": ["The perfect film here is a lower form of the cell, to which the search for this defect led."], "nuclei": [{"nucleus": "¹⁷O of atom 116", "is": "the most changed O within 4 Å", "neighbours_(and_how_many_O_each_metal_has)": "Ga at 1.86 Å (4 O), Zn at 1.93 Å (4 O), Zn at 1.98 Å (4 O), Zn at 2.27 Å (4 O)", "from_the_defect_Å": 2.73, "in_the_perfect_film": "Ga at 1.83 Å (4 O), Zn at 1.91 Å (4 O), Zn at 1.94 Å (4 O), Zn at 2.50 Å (5 O)", "moved_from_there_Å": 0.13, "in_the_perfect_film_in_r²SCAN": {"C_Q_MHz": -2.94, "η": 0.93}, "C_Q_MHz": {"r²SCAN": -2.54, "LAK": -2.44, "HSE06": -2.65}, "η": {"r²SCAN": 0.27, "LAK": 0.28, "HSE06": 0.27}}, {"nucleus": "⁷¹Ga of atom 21", "is": "a metal with a share of the trapped electrons", "neighbours": "O at 1.87, 1.90 and 1.93 Å; nearest metal Zn at 2.53 Å", "from_the_defect_Å": 1.55, "in_the_perfect_film": "O at 1.83, 1.86, 1.87 and 1.89 Å; nearest metal Zn at 2.96 Å", "moved_from_there_Å": 0.32, "s_electrons_gained_in_r²SCAN": 0.06, "in_the_perfect_film_in_r²SCAN": {"C_Q_MHz": 10.9, "η": 0.78}, "C_Q_MHz": {"r²SCAN": -7.0, "LAK": -7.6, "HSE06": -7.3}, "η": {"r²SCAN": 0.49, "LAK": 0.4, "HSE06": 0.41}}], "other_atoms_within_4_Å": {"columns": "the atom (and its neighbours), its distance from the defect in Å, C_Q in MHz in the perfect film in r²SCAN, the same here in r²SCAN, LAK and HSE06, and η here in r²SCAN", "rows": ["Zn 62 (4 O, was 5 O) 1.60 31.9 21.1 21.9 22.4 0.65", "Zn 53 (3 O, was 4 O) 1.65 -21.6 16.9 17.6 17.8 0.28", "O 92 (InGa2) 2.51 4.63 4.80 4.48 5.07 0.68", "O 118 (In2GaZn) 2.86 4.04 3.70 3.49 3.93 0.49", "O 117 (In3Zn) 3.03 3.85 -3.22 -3.05 -3.48 0.93", "O 132 (InGaZn2) 3.04 3.24 3.07 2.91 3.08 0.62", "O 98 (InGaZn) 3.10 4.48 4.82 4.48 5.03 0.59", "O 90 (InGaZn) 3.13 5.58 5.71 5.38 5.92 0.19", "Zn 61 (4 O) 3.17 -30.6 -24.4 -24.5 -25.7 0.24", "O 147 (In2Zn) 3.17 3.37 2.90 2.60 3.12 0.65", "Ga 23 (4 O) 3.25 -14.6 13.3 13.3 13.8 0.69", "O 157 (Zn4) 3.31 -1.70 -1.55 -1.53 -1.62 0.22", "O 129 (InZn3) 3.32 -3.10 -3.08 -2.99 -3.10 0.56", "O 102 (In2Zn) 3.61 5.30 5.26 4.86 5.51 0.57", "Zn 37 (4 O) 3.75 27.1 26.1 26.6 26.9 0.77", "In 14 (5 O) 3.82 -289 -277 -273 -293 0.18"]}, "run_times": ["r²SCAN ground state, with core levels and field gradients, in VASP, 2 runs (161 to 162 atoms): 653 to 822 s each on 16 vCPUs (AMD EPYC).", "LAK ground state, with core levels and field gradients, in VASP (161 atoms): 857 s on 16 vCPUs (AMD EPYC).", "HSE06 ground state, with core levels and field gradients, in VASP (161 atoms): 3,985 s on 16 vCPUs (Intel Xeon)."]}